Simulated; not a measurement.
{"formula": "MgNbFe4", "space_group": "F-43m", "property": "electric field gradients and quadrupole couplings", "method": {"name": "r²SCAN", "program": "dft", "known_error": "In our tests on 74 crystals, none a known magnet or with a U, 83 quadrupole couplings lay typically 10% from the measured ones, but small ones can be far off, and in four salts with nearly degenerate d orbitals Fe's Mössbauer splittings were mostly 1.6 to 3 times too large."}, "notes": ["The gradients are for atoms at rest. Vzz is the tensor's principal value of largest size.", "The gradients are those of the magnetic state, whose order, uneven filling of the orbitals or slight distortion can give a site a gradient or an asymmetry that the structure's symmetry forbids. Where it makes a site's atoms differ, the largest is given.", "The remaining notes are on the crystal's structure and ground state.", "r²SCAN puts the magnetic metals Cr, Fe and Co too low in energy beside many of their compounds, so one that has been made can seem unstable, most of all where that element is among its competing phases.", "r²SCAN can give a metal moments that are too large, or that the real one lacks, and can choose the wrong order."], "values": {"sites": {"Mg": {"Vzz_1e21_V_per_m2": 0.0}, "Nb": {"Vzz_1e21_V_per_m2": 0.0}, "Fe": {"Vzz_1e21_V_per_m2": -7.82, "asymmetry": 0.0, "Vzz_axis": "along ⟨111⟩"}}}, "structure": {"cell": {"a": 6.869}, "sites": [["Mg", "4a", 0, 0, 0], ["Nb", "4c", 0.25, 0.25, 0.25], ["Fe", "16e", 0.6258, 0.6258, 0.6258]], "relaxed_in": "r²SCAN", "starting_structure": "a calculated one from the Open Quantum Materials Database"}, "ground_state": {"method": "r²SCAN", "program": "dft", "energy_above_hull_meV_per_atom": 41, "magnetic_order": "ferrimagnetic"}, "notes_on_the_results": {"notes": ["Among the atoms of Fe, Vzz lies along 4 different directions.", "By Löwdin's projections, Fe's d orbitals hold 6.85 electrons, and dxy + dx²−y² − (dxz + dyz)/2 − dz² is −0.14, with z along the axis of Vzz. These counts move charge from anions to cations, so they compare only between sites with like neighbours, and to about 0.03 electron. A positive imbalance makes Vzz more positive, but uneven p orbitals, which aren't counted, often outweigh it."]}, "run_times": {"this_property": ["r²SCAN single point with electric field gradients (6 atoms, 17×17×17 k-mesh, spin-polarised): 26 s on 16 vCPUs (AMD EPYC).", "r²SCAN single point with electric field gradients (6 atoms, 13×13×13 k-mesh, spin-polarised): 54 s on 4 vCPUs (AMD EPYC).", "r²SCAN single point (6 atoms, 10×10×10 k-mesh, spin-polarised): 35 s on 4 vCPUs (AMD EPYC).", "Together these used 13 vCPU-minutes."]}}